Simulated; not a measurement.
{"formula": "AgCoAsO4", "space_group": "I-4", "property": "Bader charges", "method": {"name": "r²SCAN+U (U = 2.3 eV on Co), with Bader's analysis of the density", "program": "our DFT code", "known_error": "In our tests on over 100 crystals, our DFT code's and VASP's mean charges of an element differed by 0.01 e in the median, and by about 0.3 e at most, in perchlorates, where our DFT code's match a calculation with all the electrons."}, "notes": ["A Bader charge is not an oxidation state: in a salt it's usually smaller, and in an alloy it also counts how the atoms share the space.", "Our own script averages the atoms' charges, and gives any maximum of the density on a bond between two like atoms of a non-metal or metalloid to those atoms.", "The remaining notes are on the crystal's structure and ground state.", "In our tests on oxides, the gap in r²SCAN with a U missed measured ones by 0.5 eV on average, and was about as often too wide as too narrow.", "r²SCAN+U can choose the wrong magnetic order, or give one to a crystal that really has none."], "caution": "The crystal's structure or ground state is in some doubt; see the notes after the results.", "structure": {"cell": {"a": 5.338, "c": 7.539}, "sites": [["Ag", "2a", 0, 0, 0], ["Co", "2b", 0, 0, 0.5], ["As", "2c", 0, 0.5, 0.25], ["O", "8g", 0.1535, 0.2845, 0.3741]], "relaxed_in": "r²SCAN+U (U = 2.3 eV on Co)", "starting_structure": "a calculated one from the Alexandria database"}, "values": {"mean_charges_e": {"Ag": 0.69, "Co": 1.42, "As": 2.8, "O": -1.23}, "mean_basin_volumes_Å3": {"Ag": 21.1, "Co": 11.9, "As": 7.5, "O": 15.9}}, "ground_state": {"method": "r²SCAN+U", "program": "our DFT code", "energy_above_hull_meV_per_atom": 29, "magnetic_order": "ferromagnetic", "kind_of_order_is_decided_in_this_method": false}, "notes_on_the_results": {"notes": ["The basins leave out 3% of the cell, where the density is under 0.001 electrons per bohr³.", "The remaining notes are on the crystal's structure and ground state.", "The magnetic order is undecided, since the lowest states are too close to rank with confidence.", "The gap depends on the order: in r²SCAN+U and on the same k-points, another state, with opposed spins and no net moment, has a gap that is 0.10 eV wider."]}, "run_times": {"this_property": ["Our DFT code, r²SCAN+U single point with Bader charges (7 atoms, 8×8×8 k-mesh, spin-polarised): 55 s on 4 vCPUs (AMD EPYC)."]}}